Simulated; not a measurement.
{"formula": "Cs2TlInI4", "space_group": "P2/m", "property": "Bader charges", "method": {"name": "r²SCAN+rVV10, with Bader's analysis of the density", "program": "our DFT code", "known_error": "In our tests on over 100 crystals, our DFT code's and VASP's mean charges of an element differed by 0.01 e in the median, and by about 0.3 e at most, in perchlorates, where our DFT code's match a calculation with all the electrons."}, "notes": ["A Bader charge is not an oxidation state: in a salt it's usually smaller, and in an alloy it also counts how the atoms share the space.", "Our own script averages the atoms' charges, and gives any maximum of the density on a bond between two like atoms of a non-metal or metalloid to those atoms.", "The values leave out spin–orbit coupling.", "The remaining notes are on the crystal's structure and ground state.", "Without spin–orbit coupling, the gap in r²SCAN+rVV10 of a halide of Tl or Pb is typically about 10% too narrow.", "With spin–orbit coupling a gap in r²SCAN+rVV10 is usually too narrow, so it needn't be nearer the real one than the gap without."], "structure": {"cell": {"a": 8.908, "b": 5.144, "c": 8.991, "beta": 109.3}, "sites": [["Cs", "1a", 0, 0, 0], ["Cs", "1e", 0.5, 0.5, 0], ["Tl", "1f", 0, 0.5, 0.5], ["In", "1g", 0.5, 0, 0.5], ["I", "2m", 0.2417, 0, 0.7225], ["I", "2n", 0.2602, 0.5, 0.2781]], "relaxed_in": "r²SCAN+rVV10", "starting_structure": "a calculated one from the Alexandria database"}, "values": {"mean_charges_e": {"Cs": 0.8, "Tl": 0.61, "In": 0.64, "I": -0.71}, "mean_basin_volumes_Å3": {"Cs": 41.6, "Tl": 35.0, "In": 34.2, "I": 57.2}}, "ground_state": {"method": "r²SCAN+rVV10", "program": "our DFT code", "energy_above_hull_meV_per_atom": 58, "magnetic_order": "none"}, "run_times": {"this_property": ["Our DFT code, r²SCAN+rVV10 single point with Bader charges (8 atoms, 120 k-points): 57 s on 4 vCPUs (Intel Xeon)."]}}